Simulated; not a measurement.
{"formula": "Na2MgMn2O6", "space_group": "C2/m", "property": "magnetocrystalline anisotropy and orbital moments", "method": {"name": "r²SCAN with spin–orbit coupling, in the projected form, by second variation", "program": "dft", "known_error": "On insulators with first-row d³ or high-spin d⁵ ions in our tests, it missed the measured anisotropy by up to 0.35 meV per magnetic atom. On eight of those in the DFT code, second variation missed by up to 0.13 meV, which was half of that crystal's measured value, and gave the wrong sign for one with a tiny anisotropy. r²SCAN has no unique form for spins that can tilt. On 60 random magnets with small cells, in the DFT code but with older PAW data and coarser k-meshes, the spin–orbit part in its multicollinear form, which we trust less, differed from the projected form's by a median of 21%, and had the other sign for 6. In the projected form, second variation came within 10% of self-consistent runs for 56 of the 58 of those that had both."}, "notes": ["These values belong to the calculated collinear order, which may well not be the real one, and another order would have others.", "The anisotropy is for 0 K, and includes the dipolar energy. We haven't tested the orbital moments against measurements.", "An element's sites are numbered as they come in the structure.", "The remaining notes are on the crystal's structure and ground state.", "In our tests on oxides, the gap in r²SCAN with a U missed measured ones by 0.5 eV on average, and was about as often too wide as too narrow.", "r²SCAN+U can choose the wrong magnetic order, or give one to a crystal that really has none."], "caution": "Some of these results are doubtful; see the notes after them.", "structure": {"cell": {"a": 5.003, "b": 8.765, "c": 5.662, "beta": 106.68}, "sites": [["Na", "4g", 0, 0.1632, 0], ["Mg", "2c", 0, 0, 0.5], ["Mn", "4h", 0, 0.3347, 0.5], ["O", "4i", 0.2886, 0, 0.3124], ["O", "8j", 0.2353, 0.1794, 0.6878]], "relaxed_in": "r²SCAN+U (U = 1.7 eV on Mn)", "starting_structure": "a guess, made by putting other elements into another crystal's structure, and relaxing or resizing it with learned potentials"}, "values": {"anisotropy_constant_MJ_per_m3": 0.11, "anisotropy_energy_meV_per_magnetic_atom": 0.042, "easy_axis": "[0.32 0 1]", "hard_axis": "a", "direction_is_clear_of_the_known_error": false, "spin_magnetisation_T": 0.59, "orbital_moments_μB": {"spins along [0.32 0 1]": {"Mn": -0.014, "O1": 0.002, "O2": 0.002}, "spins along b": {"Mn": -0.012, "O1": 0.002, "O2": 0.002}}}, "ground_state": {"method": "r²SCAN+U", "program": "dft", "energy_above_hull_meV_per_atom": 0, "magnetic_order": "ferromagnetic", "kind_of_order_is_decided_in_this_method": false}, "notes_on_the_results": {"notes": ["Spin–orbit coupling is added to the collinear state by second variation. In r²SCAN the spin moments within atomic spheres are Mn 2.56, O1 0.04 μB. This calculation leaves out the U, so its moments and gap differ from the ground state's. Without spin–orbit coupling, and on a rough k-mesh, the gap is about 2.5 eV.", "The easiest direction comes out as [0.32 0 1]. Spins along b cost 0.042 meV per magnetic atom more, and along a, the hardest, 0.050. The barrier between the first two is K = 0.113 MJ/m³. K is less than semilocal functionals usually miss by in an insulator, so which direction is easier isn't settled.", "In meV per magnetic atom, the energy along b less that along [0.32 0 1] is made of +0.087 from spin–orbit coupling in second variation and −0.045 from the dipolar fields between the atoms (without a sample's shape). Half the change in each element's spin–orbit energy is Na +0.000, Mg +0.000, Mn +0.083, O +0.005. That splits what two elements cause together equally between them, and would add up to the first part if second order were exact.", "Orbital moments are means over a site's atoms, projected on orthogonalised (Löwdin) atomic orbitals, in second variation, and positive where parallel to the atom's spin.", "The anisotropy field 2|K|/M would be 0.48 T and the hardness 0.64, but no field, magnetic hardness or energy product is given as a value, since K's sign isn't settled.", "The dipolar part is summed over the spin density of the run without spin–orbit coupling. It leaves out each atom's field on itself, taking an atom to be all the points that lie nearest to it. With touching spheres as the atoms, it would be −0.040 meV per magnetic atom, in place of −0.045.", "In its projected form, r²SCAN sees the spin density only along the direction that is being tested, so a tilt of the spins away from that direction has no exchange field.", "The finest k-mesh has 800 points, with a smearing of 0.05 eV. The directions are compared by their free energies at that smearing. The PAW data and the cutoff, of 594 eV, are the defaults of the DFT code.", "The remaining notes are on the crystal's structure and ground state.", "The magnetic order is undecided, since the lowest states are too close to rank with confidence.", "The gap depends on the order: in r²SCAN+U and on the same k-points, another state, with opposed spins and no net moment, has a gap that is 0.13 eV wider."]}, "run_times": {"this_property": ["r²SCAN single point (11 atoms, 100 k-points, spin-polarised): 38 s on 4 vCPUs (Intel Xeon).", "NumPy and SciPy, dipolar sum over the spin density: 13 s on 4 vCPUs (Intel Xeon).", "r²SCAN single point with force-theorem magnetic anisotropy, continued from the converged state (11 atoms, 100 k-points, 800-point k-mesh for the non-self-consistent bands, spin-polarised): 6.0 min on 4 vCPUs (Intel Xeon).", "Together these used 27 vCPU-minutes."]}}